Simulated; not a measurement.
{"formula": "Sr2AmVO6", "space_group": "Fm-3m", "property": "Bader charges", "method": {"name": "r²SCAN, with Bader's analysis of the density", "program": "our DFT code", "known_error": "In our tests on over 100 crystals, our DFT code's and VASP's mean charges of an element differed by 0.01 e in the median, and by about 0.3 e at most, in perchlorates, where our DFT code's match a calculation with all the electrons."}, "notes": ["A Bader charge is not an oxidation state: in a salt it's usually smaller, and in an alloy it also counts how the atoms share the space.", "Our own script averages the atoms' charges, and gives any maximum of the density on a bond between two like atoms of a non-metal or metalloid to those atoms.", "Electrons between the atoms, as in an electride, count as an atom's unless the density has a maximum there.", "The values leave out spin–orbit coupling.", "The remaining notes are on the crystal's structure and ground state.", "Nearly all the compounds of Am from which the hull is built are copies of like elements' compounds, so a missing competing phase is likelier than usual.", "A partly filled 5f shell has several states in r²SCAN, and a calculation can end in one that is up to 0.1 eV per atom above the lowest, with another gap and another ranking of the magnetic orders. In our tests against measurement, r²SCAN bound trivalent americium too weakly, by about 0.8 eV for each Am atom, and tetravalent by 0.4. So it can make americium divalent where it really isn't.", "The ground state's moments on americium are the spins alone, without the orbital moments that spin–orbit coupling brings. In trivalent americium, the usual kind, the orbital moment cancels the spin, so americium may really have no moment.", "r²SCAN puts the filled 5f levels of americium too high and the empty ones too low, which can close a gap, and then makes its magnetic order unreliable.", "Without a U, r²SCAN can turn an insulating oxide or halide with moments into a metal.", "r²SCAN can give a metal moments that are too large, or that the real one lacks, and can choose the wrong order."], "caution": "The crystal's structure or ground state is in some doubt; see the notes after the results.", "structure": {"cell": {"a": 8.197}, "sites": [["Sr", "8c", 0.25, 0.25, 0.25], ["Am", "4a", 0, 0, 0], ["V", "4b", 0.5, 0.5, 0.5], ["O", "24e", 0.2687, 0, 0]], "relaxed_in": "r²SCAN", "starting_structure": "a guess, made by putting other elements into another crystal's structure, with its cell estimated from like compounds, by learned potentials and a fit to DFT's volumes"}, "values": {"mean_charges_e": {"Sr": 1.64, "Am": 2.15, "V": 2.29, "O": -1.29}, "mean_basin_volumes_Å3": {"Sr": 17.3, "Am": 15.2, "V": 6.3, "O": 13.6}}, "ground_state": {"method": "r²SCAN", "program": "our DFT code", "energy_above_hull_meV_per_atom": 175, "magnetic_order": "ferromagnetic"}, "notes_on_the_results": {"notes": ["The remaining notes are on the crystal's structure and ground state.", "A distortion to a lower symmetry strains the crystal by up to 1.1% and shifts atoms by up to 0.01 Å, which is averaged out in the structure that is given."]}, "run_times": {"this_property": ["Our DFT code, r²SCAN single point with Bader charges (10 atoms, 9×9×9 k-mesh, spin-polarised): 35 s on 16 vCPUs (Intel Xeon)."]}}